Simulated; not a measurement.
{"formula": "Cu2ZnSiTe2S2", "space_group": "C2", "property": "Raman spectrum", "method": {"name": "harmonic modes at Γ, from force constants, Born charges and Raman tensors by perturbation theory in r²SCAN, with Placzek's formula for a powder's areas at 532 nm and 300 K, off resonance", "program": "The DFT code, with our own scripts for the modes, their symmetries and their areas", "known_error": "In our tests on 40 insulators, half of 110 measured Raman lines were met within 1.4%, and nine in ten within 7%; the line of largest area was the one that is measured strongest in 8 of 10 crystals (whose spectra we took from memory), and no efficiency was set against a measured one."}, "notes": ["Strongest means of largest area. Widths aren't calculated, and a narrow line may stand taller.", "Only a few kinds of bond are examined in naming a mode's motion, so it may also stretch others.", "Copper's filled 3d levels lie too high in r²SCAN, which often makes the gap far too narrow, so the electrons' response may be several times too large.", "Stability away from Γ wasn't calculated.", "The values leave out spin–orbit coupling.", "The remaining notes are on the crystal's structure and ground state.", "r²SCAN puts Cu's and Ag's filled d levels too high, so such a compound's gap is typically 0.6 to 1.1 eV too narrow, and can close."], "caution": "Some of these results are doubtful; see the notes after them.", "values": {"lines_allowed_by_symmetry": 21, "strongest_line_cm-1": 247, "strongest_line_percent_of_area": 31, "strongest_line_efficiency_1e-9_per_cm_per_sr": 5100, "total_efficiency_1e-9_per_cm_per_sr": 17000, "lines": [{"frequency_cm-1": 68, "symmetry": "A", "area_percent_of_strongest": "<1", "kinetic_energy_and_motion": "Te 42%, Cu 30%, Zn 24%"}, {"frequency_cm-1": 70, "symmetry": "B", "area_percent_of_strongest": 8, "kinetic_energy_and_motion": "Te 36%, Cu 29%, Zn 27%"}, {"frequency_cm-1": 83, "symmetry": "A", "area_percent_of_strongest": 3, "kinetic_energy_and_motion": "Cu 78%"}, {"frequency_cm-1": 98, "symmetry": "B", "area_percent_of_strongest": 12, "kinetic_energy_and_motion": "Cu 42%, Te 29%, Zn 20%"}, {"frequency_cm-1": 101, "symmetry": "A", "area_percent_of_strongest": 9, "kinetic_energy_and_motion": "Cu 59%, Te 33%"}, {"frequency_cm-1": 109, "symmetry": "B", "area_percent_of_strongest": "<1", "kinetic_energy_and_motion": "Zn 42%, Cu 27%"}, {"frequency_cm-1": 137, "symmetry": "B", "area_percent_of_strongest": 2, "kinetic_energy_and_motion": "Cu 73%, Te 21%"}, {"frequency_cm-1": 153, "symmetry": "A", "area_percent_of_strongest": 6, "kinetic_energy_and_motion": "Cu 44%, Te 34%, Zn 20%"}, {"frequency_cm-1": 165, "symmetry": "A", "area_percent_of_strongest": 12, "kinetic_energy_and_motion": "Te 56%, Zn 25%, Cu 18%"}, {"frequency_cm-1": 165, "symmetry": "B", "area_percent_of_strongest": 17, "kinetic_energy_and_motion": "Te 52%, Cu 44%"}, {"frequency_cm-1": 170, "symmetry": "A", "area_percent_of_strongest": 7, "kinetic_energy_and_motion": "Te 57%, Cu 31%"}, {"frequency_cm-1": 172, "symmetry": "B", "area_percent_of_strongest": 9, "kinetic_energy_and_motion": "Zn 56%, Te 33%"}, {"frequency_cm-1": 208, "symmetry": "B", "area_percent_of_strongest": 2, "kinetic_energy_and_motion": "S 36%, Cu 23%, Si 18%; stretches Cu–S"}, {"frequency_cm-1": 247, "symmetry": "A", "area_percent_of_strongest": 100, "kinetic_energy_and_motion": "S 55%, Si 24%, Te 15%"}, {"frequency_cm-1": 254, "symmetry": "B", "area_percent_of_strongest": 20, "kinetic_energy_and_motion": "S 90%; stretches Cu–S"}, {"frequency_cm-1": 279, "symmetry": "B", "area_percent_of_strongest": 9, "kinetic_energy_and_motion": "S 74%"}, {"frequency_cm-1": 281, "symmetry": "A", "area_percent_of_strongest": 23, "kinetic_energy_and_motion": "S 89%; stretches Cu–S"}, {"frequency_cm-1": 287, "symmetry": "A", "area_percent_of_strongest": 79, "kinetic_energy_and_motion": "S 84%; stretches Cu–S"}, {"frequency_cm-1": 365, "symmetry": "B", "area_percent_of_strongest": "<1", "kinetic_energy_and_motion": "Si 83%"}, {"frequency_cm-1": 409, "symmetry": "A", "area_percent_of_strongest": 5, "kinetic_energy_and_motion": "Si 58%, S 41%; stretches Si–S"}, {"frequency_cm-1": 458, "symmetry": "B", "area_percent_of_strongest": 2, "kinetic_energy_and_motion": "Si 61%, S 38%; stretches Si–S"}], "optical_modes_by_where_symmetry_allows_them": {"Raman and infrared": "10A + 11B"}, "mean_electronic_permittivity": 8.79}, "structure": {"cell": {"a": 12.405, "b": 5.602, "c": 5.575, "beta": 115.35}, "sites": [["Cu", "4c", 0.2496, 0, 0.3062], ["Zn", "2a", 0, 0.4745, 0], ["Si", "2b", 0, 0.0402, 0.5], ["Te", "4c", 0.1335, 0.7689, 0.871], ["S", "4c", 0.1192, 0.245, 0.383]], "relaxed_in": "r²SCAN", "starting_structure": "a calculated one from the Open Quantum Materials Database"}, "ground_state": {"method": "r²SCAN", "program": "dft", "energy_above_hull_meV_per_atom": 54, "magnetic_order": "none"}, "notes_on_the_results": {"notes": ["The line at 287 cm⁻¹ is 79% as strong as the strongest, so the calculation's error could make them change places.", "In the vibration at 247 cm⁻¹, with the largest move of an atom taken as 0.1 Å, the first-order changes of length include +0.03 Å for Si–S (2.18 Å long), −0.05 to +0.03 Å for Cu–S (2.30 Å long), −0.08 Å for Zn–S (2.39 Å long) and +0.09 Å for Si–Te (2.53 Å long).", "With a least direct gap of only 1.11 eV in r²SCAN, the Raman strengths are rough, and in our test a gap of 1.2 eV gave ZnO the wrong strongest line. They grow fast as a gap narrows, so any error in the gap shows in them, and a laser of 2.33 eV that is near the real gap, or above it, gives other strengths, by resonance.", "Polar modes are given at their transverse frequencies, with only the Raman area that is scattered within about 15 cm⁻¹ of those. Their longitudinal and oblique waves scatter at other frequencies, up to 477 cm⁻¹, and are left out of the lines, the total and the shares."]}, "run_times": {"this_property": ["r²SCAN DFPT Γ-point phonons, permittivity and Born charges with their ground state (8 atoms, 128 k-points, further k-points of its own for the field's response): 2.9 min on 4 vCPUs (AMD EPYC 9R45).", "r²SCAN DFPT Raman tensors and χ⁽²⁾ with their ground state (8 atoms, 4×4×4 k-mesh, 9×9×9 k-mesh for the density and further k-points of its own for the field's response): 11 min on 16 vCPUs (AMD EPYC).", "Together these used 3.0 vCPU-hours."]}}